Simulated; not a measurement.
{"formula": "Li3Y(BO3)2", "space_group": "P2_1/c", "property": "effective masses", "method": {"name": "r²SCAN without spin–orbit coupling or phonons, as the bare bands' conductivity masses, averaged over each edge's carriers at 300 K", "program": "The DFT code and BoltzTraP2 26.3.1", "known_error": "We have no test on bands as narrow as its holes', whose masses depend strongly on the functional, and whose real carriers often hop as small polarons, while in our tests the electrons' masses of 12 semiconductors were 8% off HSE06's."}, "notes": ["A carrier's mass is the harmonic mean over directions.", "The distance to the next band is the least at one k-point, among the states within 0.1 eV of the edge.", "Coordinates of k are in the reciprocal axes of the conventional cell.", "The remaining notes are on the crystal's structure and ground state.", "The gap in r²SCAN is typically 20 to 30% too narrow, by our tests."], "values": {"electron_mass_mₑ": 0.67, "electron_masses_by_direction_mₑ": {"along b": 0.61, "at 5° from the normal to the bc plane": 0.65, "at 5° from c": 0.77}, "electron_density_of_states_mass_mₑ": 0.66, "effective_density_of_conduction_states_at_300_K_per_cm3": 1.3e+19, "conduction_bottom_at": "Γ", "distance_to_the_next_conduction_band_eV": 0.62, "hole_mass_mₑ": 4.2, "hole_masses_by_direction_mₑ": {"along [10−1]": 2.2, "along b": 6.2, "at 10° from [101]": 9.2}, "hole_density_of_states_mass_mₑ": 4.3, "effective_density_of_valence_states_at_300_K_per_cm3": 2.3e+20, "valence_top_at": "zone-boundary point k = (0.5, 0, 0)", "distance_to_the_next_valence_band_eV": 0.04}, "structure": {"cell": {"a": 8.618, "b": 6.38, "c": 9.989, "beta": 116.78}, "sites": [["Li", "4e", 0.1027, 0.2452, 0.4791], ["Li", "4e", 0.2065, 0.56, 0.1666], ["Li", "4e", 0.3356, 0.7209, 0.5403], ["Y", "4e", 0.3186, 0.0268, 0.3008], ["B", "4e", 0.0401, 0.6621, 0.8208], ["B", "4e", 0.4457, 0.1708, 0.1075], ["O", "4e", 0.0927, 0.7084, 0.7119], ["O", "4e", 0.121, 0.2107, 0.6921], ["O", "4e", 0.1629, 0.5573, 0.9467], ["O", "4e", 0.2941, 0.0612, 0.0604], ["O", "4e", 0.4431, 0.6781, 0.2405], ["O", "4e", 0.4889, 0.2123, 0.5142]], "relaxed_in": "r²SCAN", "starting_structure": "a calculated one from the Materials Cloud three-dimensional crystals database, as copied in the data set Massive Atomic Diversity"}, "ground_state": {"method": "r²SCAN", "program": "dft", "energy_above_hull_meV_per_atom": 0, "magnetic_order": "none"}, "run_times": {"this_property": ["r²SCAN single point with band energies, 5 runs (48 atoms, 24 k-points): from 17 s (bands at 39 k-points) to 58 s (bands at 320 k-points) on 16 vCPUs (AMD EPYC), summing to 3.6 min.", "BoltzTraP2, band interpolation and Boltzmann transport (48 atoms, 7 bands, 461 irreducible k-points): 5 s on 4 vCPUs (AMD EPYC).", "Together these used 58 vCPU-minutes."]}}